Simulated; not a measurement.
{"formula": "MgMnGa2", "space_group": "P4/mmm", "property": "relaxed structure and formation energy", "method": {"name": "r²SCAN", "program": "dft", "known_error": "On magnetic metals in our tests, it missed measured formation enthalpies by 0.08 eV per atom and volumes by 2% on average. Its competing phases and elements may have used any of our builds. Put on one zero, their energies agreed within 0.13 meV per atom in nine of ten, but about one magnetic run in fifty ended in another state."}, "notes": ["A learned potential took the relaxation's first steps, and DFT finished it. No distortion of lower symmetry was looked for, except any that an order of spins or orbitals brings, so the crystal may be unstable against one.", "The hull is built from a list of measured and predicted phases of these elements, in the same method. Most of those were relaxed by a learned potential and then loosely by DFT, which in a few left the potential's cell as it was.", "In our tests the cohesive energies of 22 transition metals missed by 0.4 eV per atom on average, and a compound carries its elements' errors in proportion.", "The states at the Fermi level are averaged over about 0.1 eV.", "The formation energy is relative to hcp Mg, antiferromagnetic δ-Mn (lower in r²SCAN than its usual form) and α-Ga.", "Our list of phases has no other structure of this formula, so none was compared.", "r²SCAN can give a metal moments that are too large, or that the real one lacks, and can choose the wrong order."], "caution": "Some of these results are doubtful; see the notes after them.", "structure": {"cell": {"a": 2.881, "c": 7.814}, "sites": [["Mg", "1a", 0, 0, 0], ["Mn", "1b", 0, 0, 0.5], ["Ga", "2h", 0.5, 0.5, 0.2716]], "relaxed_in": "r²SCAN", "before_relaxation": {"source": "a calculated one from the Alexandria database", "space_group": "P4/mmm", "cell": {"a": 2.886, "c": 7.784}, "sites": [["Mg", "1a", 0, 0, 0], ["Mn", "1b", 0, 0, 0.5], ["Ga", "2h", 0.5, 0.5, 0.278]]}}, "values": {"formation_energy_eV_per_atom": -0.145, "energy_above_hull_meV_per_atom": 66, "cohesive_energy_eV_per_atom": 2.8, "band_gap_eV": 0.0, "states_at_fermi_level_per_eV_per_atom": 0.32, "unenhanced_sommerfeld_coefficient_mJ_per_K2_per_mol_of_atoms": 0.75, "density_g_per_cm3": 5.6, "volume_Å3_per_atom": 16.22, "magnetic_order": "antiferromagnetic", "kind_of_order_is_decided_in_this_method": false, "net_moment_μB_per_formula_unit": 0.0, "dimensions_of_bonding": 3, "is_polar": false, "nearest_neighbours_Å": {"Mn–Ga": 2.71, "Mg–Mg": 2.88}, "neighbours": {"Mg": "4 Mg at 2.88 Å and 8 Ga at 2.94 Å [cuboctahedron]", "Mn": "8 Ga at 2.71 Å and 4 Mn at 2.88 Å [cuboctahedron]", "Ga": "4 Mn at 2.71 Å, 4 Ga at 2.88 Å and 4 Mg at 2.94 Å [cuboctahedron]"}, "shortest_distances_of_other_pairs_Å": {"Mg–Mn": 3.91}, "lowest_mixture_of_other_formulas": [{"formula": "Mg2MnGa3", "space_group": "Cmcm", "share_of_atoms": 0.75, "formation_energy_eV_per_atom": -0.204, "structure_is_from": "the Materials Project"}, {"formula": "MnGa", "space_group": "P4/mmm", "share_of_atoms": 0.25, "formation_energy_eV_per_atom": -0.236, "structure_is_from": "the Materials Project"}], "energy_above_that_mixture_meV_per_atom": 66}, "notes_on_the_results": {"notes": ["The magnetic order is undecided, since the lowest states are too close to rank with confidence."]}, "run_times": {"relaxation_and_ground_state": ["The learned potential PET-OMat, first guess at the structure, which DFT may not use (4 atoms): 9 s on 4 vCPUs (AMD EPYC).", "r²SCAN single point, 9 runs (spin-polarised): from 6 s (4 atoms, 128 k-points) to 13 s (8 atoms, 288 k-points, light settings) on 4 vCPUs, summing to 80 s.", "r²SCAN single point, 3 runs (spin-polarised): from 8 s (16 atoms, 144 k-points, light settings) to 11 s (8 atoms, 1,536 k-points) on 16 vCPUs (AMD EPYC), summing to 28 s.", "r²SCAN relaxation (4 atoms, 588 k-points, spin-polarised, 6 steps): 15 s on 4 vCPUs (Intel Xeon).", "r²SCAN relaxation, 3 runs (spin-polarised): from 9 s (8 atoms, 324 k-points, 5 steps) to 17 s (4 atoms, 3,072 k-points, 4 steps) on 16 vCPUs (AMD EPYC), summing to 39 s.", "r²SCAN single point with band energies (8 atoms, 1,536 k-points, bands at 175 k-points, spin-polarised): 15 s on 16 vCPUs (AMD EPYC).", "Together these used 29 vCPU-minutes."]}}